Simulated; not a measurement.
{"material": "amorphous Si₈₅Al₁₅ oxide", "family": "silicate glasses and oxynitrides", "design": {"base": "Si", "second": "Al", "second_percent": 15, "third": null, "third_percent": 0, "fourth": null, "fourth_percent": 0, "nitrogen": 0}, "nominal_atomic_percent": {"Al": 5.13, "O": 65.81, "Si": 29.06}, "method": "One cell of this glass, which learned potentials quenched from the melt and DFT then relaxed. One cell's values scatter about the glass's. Springs kept the hot anions from pairing. So fast a quench leaves more disorder than a real glass has, and the composition may really crystallise or unmix. VASP then calculated the cells in r²SCAN+rVV10 at one k-point, without spin. A learned potential proposes how the ions follow a strain or a field, and directions in which it slides are pinned. That can leave one cell's modulus a fifth too high. The moduli are Voigt's averages, an upper bound. Neighbours are counted within 1.32 times the cation's usual distance to its three nearest anions, and their means are over the cations. The mean bond length averages each kind of bond's median. The formation energy is from the elements' crystals and molecules, with no correction. The electrons' responses are plain r²SCAN's. The spectrum is of independent electrons on a finer mesh, with the empty bands raised by HSE06's shift. Tauc's line is fitted where α is 30,000 to 200,000 per cm, and no gap is given where it ends well below the cells' lowest transitions. The index is at 633 nm, from ε∞ in a finite field, with that spectrum's dispersion.", "check_against_measurements": {"summary": "Against measurements on dense films and bulk glasses of oxides and oxynitrides, this method's mean error, and its root-mean-square error in a change, were: density 1% low and 5% (45 cases); Young's modulus 18% low and 21% (29 cases); index 1% high and 3% (34 cases); dielectric constant κ 3% low and 37% (76 cases); Tauc gap 13% low and 23% (31 cases, and 1 with no value). Over amorphous materials of all sorts, they were 1% high and 2% for 50 bond lengths, and 1% high and 13% for 53 coordination numbers. No formation energy or thermal conductivity was compared.", "properties": {"density": {"bar": "met", "least_change_taken_as_resolved": "12%"}, "Young's modulus": {"bar": "missed, with an error in a change of 21% (23% among films), against a bar of 11% and 64% for predicting no change", "least_change_taken_as_resolved": "26%"}, "refractive index": {"bar": "missed, with an error in a change of 4.1% among films, against a bar of 3.5% and 19% for predicting no change", "least_change_taken_as_resolved": "7%"}, "dielectric constant κ": {"bar": "missed, with an error in a change of 37% (45% among films), against a bar of 15% and 90% for predicting no change", "least_change_taken_as_resolved": "57%"}, "Tauc gap": {"bar": "missed, with an error in a change of 23%, against a bar of 9% and 39% for predicting no change", "least_change_taken_as_resolved": "26%"}, "mean bond length": {"bar": "missed, with an error in a change of 2.7% among films, against a bar of 2% and 22% for predicting no change", "least_change_taken_as_resolved": "4%"}, "mean coordination number": {"bar": "missed, with an error in a change of 13% (15% among films), against a bar of 10% and 69% for predicting no change", "least_change_taken_as_resolved": "17%"}}}, "atoms_in_the_cell": {"Al": 4, "O": 64, "Si": 29}, "density_g_per_cm3": 2.307, "youngs_modulus_gpa": 84.472, "mean_coordination": 4.061, "mean_bond_length_angstrom": 1.637, "formation_energy_ev_per_atom": -2.994, "static_dielectric_constant": 4.12, "refractive_index": 1.482, "tauc_gap_ev": 7.549, "bulk_modulus_gpa": 47.368, "shear_modulus_gpa": 35.116, "electronic_dielectric_constant": 2.173, "hse06_gap_between_levels_at_gamma_ev": 6.789, "failures": [], "structure_from_the_learned_potential": {"cubic_cell_side_angstrom": 11.203, "positions_angstrom": {"Al": [[8.681, 5.123, 3.929], [2.447, 3.002, 5.813], [0.681, 0.089, 4.868], [3.636, 5.406, 4.902]], "O": [[10.241, 5.81, 4.339], [1.384, 1.174, 8.029], [7.996, 2.023, 0.947], [0.933, 3.477, 6.941], [4.603, 8.546, 8.019], [10.35, 10.571, 9.051], [1.981, 3.141, 2.326], [4.668, 5.879, 0.306], [10.899, 0.028, 6.437], [0.671, 6.245, 6.799], [0.682, 2.729, 0.105], [10.604, 10.621, 0.569], [9.688, 8.537, 3.893], [9.58, 4.09, 0.677], [8.391, 3.726, 2.985], [6.896, 4.384, 0.874], [2.03, 0.71, 1.453], [9.229, 8.693, 10.502], [8.454, 2.272, 9.551], [8.309, 6.271, 9.639], [4.564, 4.158, 2.189], [6.759, 6.123, 7.46], [4.565, 8.379, 10.788], [0.123, 7.052, 9.191], [0.421, 7.208, 2.561], [6.99, 8.086, 5.827], [8.804, 6.538, 2.544], [8.248, 11.117, 10.61], [7.315, 7.418, 0.527], [11.044, 8.759, 7.203], [6.109, 1.59, 10.392], [2.569, 5.947, 3.674], [4.392, 0.19, 0.563], [10.542, 3.854, 9.417], [6.151, 6.278, 2.477], [7.886, 10.302, 4.818], [2.952, 7.502, 1.6], [4.11, 1.652, 2.741], [7.302, 8.702, 2.815], [3.645, 1.305, 9.433], [4.23, 9.24, 5.397], [0.114, 10.662, 3.371], [8.523, 4.271, 7.855], [8.649, 9.829, 7.199], [2.495, 7.002, 10.349], [3.467, 3.575, 4.429], [10.029, 2.143, 7.466], [2.312, 10.865, 4.981], [0.95, 1.815, 5.378], [1.837, 5.058, 8.853], [0.574, 5.348, 11.161], [3.497, 10.805, 7.466], [3.768, 10.273, 2.859], [3.488, 2.162, 6.875], [10.852, 1.58, 2.11], [2.794, 4.831, 6.34], [9.368, 6.738, 7.356], [6.09, 10.353, 6.797], [7.498, 5.6, 5.024], [5.352, 10.496, 9.546], [5.014, 6.261, 5.405], [6.836, 8.399, 9.387], [8.923, 10.761, 2.493], [2.203, 8.492, 3.911]], "Si": [[4.832, 0.613, 10.28], [9.633, 10.271, 10.497], [10.21, 10.127, 7.485], [3.023, 1.073, 7.941], [5.304, 8.899, 9.45], [1.093, 2.04, 1.503], [1.505, 4.961, 7.296], [9.378, 3.122, 8.57], [7.961, 7.709, 10.298], [8.215, 5.839, 8.072], [8.474, 9.591, 3.511], [3.155, 9.729, 4.279], [4.572, 9.753, 6.899], [5.579, 5.148, 1.426], [3.565, 0.361, 1.918], [7.683, 1.428, 10.678], [2.035, 7.245, 2.918], [0.323, 1.795, 6.958], [10.235, 7.09, 3.377], [10.914, 3.985, 10.986], [8.223, 3.558, 1.406], [3.522, 3.142, 2.858], [10.451, 11.187, 2.121], [1.241, 6.134, 9.917], [7.387, 9.605, 6.197], [10.879, 7.216, 7.635], [6.515, 6.518, 5.887], [7.374, 7.27, 2.105], [3.685, 7.176, 0.205]]}}, "structure_relaxed_by_dft": {"cubic_cell_side_angstrom": 11.189, "positions_angstrom": {"Al": [[8.684, 5.134, 3.927], [2.457, 2.989, 5.859], [0.678, 0.134, 4.876], [3.607, 5.379, 4.901]], "O": [[10.245, 5.827, 4.326], [1.389, 1.118, 8.061], [8.043, 2.014, 0.949], [0.96, 3.447, 7.054], [4.64, 8.508, 7.98], [10.383, 10.531, 9.025], [1.966, 3.12, 2.343], [4.603, 5.842, 0.308], [10.895, 0.039, 6.431], [0.586, 6.179, 6.778], [0.699, 2.813, 0.092], [10.622, 10.567, 0.564], [9.694, 8.533, 3.811], [9.543, 4.127, 0.67], [8.372, 3.74, 2.989], [6.852, 4.349, 0.87], [2.023, 0.718, 1.387], [9.257, 8.648, 10.46], [8.41, 2.294, 9.533], [8.306, 6.214, 9.623], [4.548, 4.14, 2.225], [6.709, 6.094, 7.444], [4.614, 8.314, 10.746], [0.096, 7.115, 9.137], [0.437, 7.187, 2.505], [6.968, 8.087, 5.842], [8.792, 6.52, 2.516], [8.293, 11.094, 10.584], [7.329, 7.411, 0.511], [11.019, 8.743, 7.101], [6.12, 1.535, 10.439], [2.557, 5.924, 3.66], [4.397, 0.085, 0.575], [10.492, 3.89, 9.395], [6.115, 6.273, 2.453], [7.909, 10.284, 4.805], [3.015, 7.541, 1.648], [4.086, 1.62, 2.717], [7.281, 8.675, 2.815], [3.654, 1.244, 9.464], [4.218, 9.22, 5.382], [0.091, 10.722, 3.38], [8.513, 4.268, 7.781], [8.635, 9.84, 7.21], [2.423, 7.099, 10.409], [3.454, 3.541, 4.452], [10.018, 2.123, 7.483], [2.303, 10.875, 4.987], [0.964, 1.849, 5.414], [1.846, 5.155, 8.866], [0.5, 5.43, 11.131], [3.488, 10.75, 7.469], [3.704, 10.236, 2.86], [3.494, 2.131, 6.914], [10.82, 1.59, 2.026], [2.765, 4.823, 6.346], [9.291, 6.782, 7.339], [6.083, 10.37, 6.765], [7.493, 5.641, 4.998], [5.395, 10.449, 9.524], [4.987, 6.246, 5.375], [6.876, 8.356, 9.329], [8.897, 10.746, 2.45], [2.151, 8.463, 3.957]], "Si": [[4.855, 0.55, 10.294], [9.663, 10.225, 10.467], [10.211, 10.11, 7.457], [3.029, 1.027, 7.97], [5.345, 8.852, 9.412], [1.09, 2.054, 1.462], [1.485, 4.962, 7.323], [9.341, 3.13, 8.549], [7.984, 7.667, 10.266], [8.175, 5.826, 8.043], [8.462, 9.578, 3.479], [3.115, 9.706, 4.292], [4.579, 9.73, 6.878], [5.539, 5.124, 1.424], [3.537, 0.325, 1.898], [7.705, 1.41, 10.676], [2.038, 7.239, 2.918], [0.337, 1.789, 7.005], [10.234, 7.078, 3.322], [10.872, 4.04, 10.961], [8.204, 3.559, 1.409], [3.507, 3.112, 2.878], [10.427, 11.183, 2.093], [1.2, 6.221, 9.911], [7.388, 9.608, 6.189], [10.822, 7.215, 7.581], [6.483, 6.519, 5.873], [7.351, 7.251, 2.087], [3.676, 7.185, 0.219]]}}, "run_times": ["melt and quench on the learned potential PET-MAD-S 1.6 (with VASP's single points, to correct its pressure), 4 runs (97 to 102 atoms): 5,007 to 5,556 s each on 4 vCPUs (AMD EPYC).", "r²SCAN+rVV10 relaxation in VASP, 6 runs (97 to 102 atoms): 191 to 400 s each on 16 vCPUs (AMD EPYC, Intel Xeon).", "r²SCAN response to a field in VASP, 4 runs (97 to 102 atoms): 709 to 927 s each on 16 vCPUs (AMD EPYC, Intel Xeon).", "r²SCAN+rVV10 force constants in VASP, 4 runs (97 to 102 atoms): 413 to 784 s each on 16 vCPUs (AMD EPYC, Intel Xeon).", "r²SCAN+rVV10 elastic constants in VASP, 6 runs (97 to 102 atoms): 454 to 1,148 s each on 16 vCPUs (AMD EPYC, Intel Xeon).", "HSE06 levels in VASP, 4 runs (97 to 102 atoms): 81 to 132 s each on 16 vCPUs (AMD EPYC, Intel Xeon).", "r²SCAN optical spectrum in VASP, 4 runs (97 to 102 atoms): 403 to 768 s each on 16 vCPUs (AMD EPYC, Intel Xeon).", "r²SCAN response to a field in VASP (again, by damped steps, as the Born charges had missed their sum rule) (97 atoms): 1,264 s on 16 vCPUs (AMD EPYC).", "melt and quench on the learned potential PET-MAD-S 1.6, 2 runs (102 atoms): 7,763 to 7,839 s each on 4 vCPUs (AMD EPYC)."]}